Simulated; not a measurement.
{"formula": "TlMnVCl6", "space_group": "C2", "property": "relaxed structure and formation energy", "method": {"name": "r²SCAN+U+rVV10 (U = 1.7 eV on Mn and 1 eV on V)", "program": "our DFT code", "known_error": "On oxides and halides with a U in our tests, it missed measured formation enthalpies by 0.03 eV per atom and volumes by 2% on average. Its competing phases and elements may have used any of our builds. Put on one zero, their energies agreed within 0.13 meV per atom in nine of ten, but about one magnetic run in fifty ended in another state."}, "notes": ["A learned potential took the relaxation's first steps, and DFT finished it. No distortion of lower symmetry was looked for, except any that an order of spins or orbitals brings, so the crystal may be unstable against one.", "The values with spin–orbit coupling rest on a further run, with no atom moved and the spins started along c. All the others leave it out. In our tests on six compounds, our DFT code and VASP differed by 0.01 eV per atom on average in the coupling's effect on the formation energy.", "The hull is built from a list of measured and predicted phases of these elements, in the same method. Most of those were relaxed by a learned potential and then loosely by DFT, which in a few left the potential's cell as it was.", "The energies of the metals with a U, and of O₂, F₂ and Cl₂, each have a shift that is fitted to measured formation enthalpies.", "A label such as Cl1 counts that element's sites, in the structure's order.", "The formation energy is relative to hcp Tl, Mn's fitted energy, V's fitted energy and Cl₂'s fitted energy.", "In our tests on five chlorides and bromides, the gap in r²SCAN with a U was up to 1.5 eV too narrow.", "r²SCAN+U+rVV10 can choose the wrong magnetic order, or give one to a crystal that really has none.", "With a U, an order of the d orbitals can distort a crystal far more than it really does."], "caution": "Some of these results are doubtful; see the notes after them.", "structure": {"cell": {"a": 6.426, "b": 11.11, "c": 6.842, "beta": 90.6}, "sites": [["Tl", "2a", 0, 0, 0], ["Mn", "2b", 0, 0.332, 0.5], ["V", "2b", 0, 0.667, 0.5], ["Cl", "4c", 0.1221, 0.5066, 0.7072], ["Cl", "4c", 0.1755, 0.8079, 0.7052], ["Cl", "4c", 0.1972, 0.1804, 0.7036]], "relaxed_in": "r²SCAN+U+rVV10 (U = 1.7 eV on Mn and 1 eV on V)", "before_relaxation": {"source": "a calculated one from the Alexandria database", "space_group": "P312", "cell": {"a": 6.452, "c": 7.09}, "sites": [["Tl", "1a", 0, 0, 0], ["Mn", "1d", "1/3", "2/3", 0.5], ["V", "1f", "2/3", "1/3", 0.5], ["Cl", "6l", 0.3797, 0.0142, 0.3046]]}}, "values": {"formation_energy_eV_per_atom": -1.46, "energy_above_hull_meV_per_atom": 28, "band_gap_eV": 1.13, "gap_is_direct": false, "least_direct_gap_eV": 1.18, "density_g_per_cm3": 3.56, "volume_Å3_per_atom": 27.13, "magnetic_order": "ferromagnetic", "kind_of_order_is_decided_in_this_method": false, "net_moment_μB_per_formula_unit": 7.0, "formation_energy_with_spin_orbit_eV_per_atom": -1.439, "band_gap_with_spin_orbit_eV": 1.13, "dimensions_of_bonding": 3, "is_polar": true, "nearest_neighbours_Å": {"V–Cl": 2.38, "Mn–Cl": 2.52, "Tl–Cl": 3.13}, "neighbours": {"Tl": "6 Cl (4 at 3.13 and 2 at 3.15 Å) [TlCl₆ octahedron, angles 82 to 100°]", "Mn": "6 Cl (4 at 2.52 and 2 at 2.54 Å) [MnCl₆ octahedron, angles 79 to 98°]", "V": "6 Cl (2 at 2.38, 2 at 2.40 and 2 at 2.41 Å) [VCl₆ octahedron, angles 84 to 98°]", "Cl1": "1 V at 2.40 Å, 1 Mn at 2.52 Å (V–Cl–Mn 98°) and 1 Tl at 3.13 Å", "Cl2": "1 V at 2.38 Å, 1 Mn at 2.54 Å (V–Cl–Mn 97°) and 1 Tl at 3.15 Å", "Cl3": "1 V at 2.41 Å, 1 Mn at 2.52 Å (V–Cl–Mn 97°) and 1 Tl at 3.13 Å"}, "shortest_distances_of_other_pairs_Å": {"Mn–V": 3.7}, "lowest_mixture_of_other_formulas": [{"formula": "TlMnCl3", "space_group": "Pnma", "share_of_atoms": 0.556, "formation_energy_eV_per_atom": -1.48, "structure_is_from": "the Materials Project"}, {"formula": "VCl3", "space_group": "P-1", "share_of_atoms": 0.444, "formation_energy_eV_per_atom": -1.498, "structure_is_from": "the Materials Project"}], "energy_above_that_mixture_meV_per_atom": 28}, "notes_on_the_results": {"notes": ["The crystal's relaxation began in space group P312 with 9 atoms in the primitive cell, and didn't keep that symmetry.", "Through its 6 Cl, Tl shares corners with 6 Mn and 6 V. Through its 6 Cl, Mn shares edges with 3 V, and corners with 6 Tl. Through its 6 Cl, V shares edges with 3 Mn, and corners with 6 Tl.", "Another structure of this formula, one from Alexandria in space group P312, is level with the crystal, and has nearly the same volume.", "The magnetic order is undecided, since the lowest states are too close to rank with confidence.", "The gap depends on the order: in r²SCAN+U+rVV10 and on the same k-points, another state, with opposed spins and no net moment, has a gap that is 0.20 eV wider.", "Occupations of the d shells' natural orbitals, out of 1 for each spin, with U = 1.7 eV on Mn and 1 eV on V: Mn, majority 1.00 × 3, 0.99 × 2 and minority 0.10, 0.09, 0.03 × 2, 0.02; V, majority 0.99 × 2, 0.29, 0.27, 0.15 and minority 0.23, 0.22, 0.09, 0.07, 0.06.", "The electrons with a U may settle in several states, and this is the lowest that a search found in this cell. The orbitals with a U have less symmetry than the starting structure, and the atoms were free to follow.", "The band gap is indirect, from a point near k = (0.25, 1, 0.24) to the zone-boundary point k = (0, 1, 0.5). Both edges of the gap belong to the majority spin. The least direct gap within one spin lies at a point near k = (0.13, 0.98, 0.36). Here k is in the reciprocal axes of the conventional cell."]}, "run_times": {"relaxation_and_ground_state": ["The learned potential PET-OMat, first guess at the structure, which DFT may not use (9 atoms): 10 s on 4 vCPUs (AMD EPYC).", "Our DFT code, r²SCAN+U+rVV10 single point (9 atoms, 4×4×4 k-mesh, spin-polarised): 70 s on 4 vCPUs (Intel Xeon).", "Our DFT code, r²SCAN+U+rVV10 search for the lowest filling of the orbitals, 3 runs (9 atoms, 12 k-points, spin-polarised, light settings): 25 s to 3.6 min each on 4 vCPUs (AMD EPYC), summing to 6.7 min.", "Our DFT code, r²SCAN+U+rVV10 single point, 20 runs (spin-polarised): from 10 s (9 atoms, 3×3×3 k-mesh, light settings) to 39 s (9 atoms, 4×4×4 k-mesh) on 4 vCPUs, summing to 7.9 min.", "Our DFT code, r²SCAN+U+rVV10 single point, 7 runs (spin-polarised, light settings): from 10 s (18 atoms, 20 k-points) to 18 s (36 atoms, 8 k-points) on 16 vCPUs (AMD EPYC), summing to 83 s.", "Our DFT code, r²SCAN+U+rVV10 relaxation, 7 runs (spin-polarised): from 20 s (9 atoms, 36 k-points, 4 steps) to 55 s (36 atoms, 48 k-points, 2 steps) on 16 vCPUs (AMD EPYC), summing to 3.8 min.", "Our DFT code, r²SCAN+U+rVV10 single point with band energies, 3 runs (9 atoms, 192 k-points, spin-polarised): from 20 s (bands at 35 k-points) to 30 s (bands at 101 k-points) on 16 vCPUs, summing to 71 s.", "Our DFT code, r²SCAN+U+rVV10 single point with band energies (9 atoms, 3×3×3 k-mesh, bands at 18 k-points, spin-polarised): 17 s on 4 vCPUs (AMD EPYC).", "Our DFT code, r²SCAN+U+rVV10+SOC single point with band energies (9 atoms, 3×3×3 k-mesh, bands at 18 k-points): 15 s on 16 vCPUs (AMD EPYC).", "Together these used 2.9 vCPU-hours."]}}